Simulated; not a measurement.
{"formula": "Bi2WO6", "space_group": "Pca2_1", "property": "point defect", "of": {"defect": "C on O's site", "site": ["O", "4a", 0.2283, 0.2688, 0.8498]}, "method": {"name": "r²SCAN supercell at one k-point, searched from several starting structures in PBEsol, relaxed in VASP, given its energies by single points in our DFT code, corrected for its size, and set against HSE06's band edges", "program": "VASP 6.6.1 for the supercells' structures, with our DFT code for their energies, our DFT code for the band edges and the permittivity, and pydefect 0.10.1 for the correction", "known_error": "Twenty-four acceptors' levels were 0.26 eV from measured ones on average, and mostly too deep; formation energies were 0.5 eV off for Schottky and Frenkel pairs, nearly all in halides, and a like calculation of neutral oxygen vacancies was 0.8 eV off. All those tests but the oxygen vacancies' had VASP's energies for the supercells, and not our DFT code's. The cells weren't relaxed again in our DFT code, which would usually change the energies only slightly. A capture's relaxation and emission peak are more sensitive to that."}, "caution": "Some of these results are doubtful; see the notes after them.", "structure": {"cell": {"a": 5.48, "b": 16.569, "c": 5.5}, "sites": [["Bi", "4a", 0.0228, 0.0768, 0], ["Bi", "4a", 0.0242, 0.5768, 0.4917], ["W", "4a", -0.0042, 0.7503, 0.0297], ["O", "4a", 0.0701, 0.1422, 0.6092], ["O", "4a", 0.0755, 0.643, 0.0977], ["O", "4a", 0.2149, 0.7694, 0.7952], ["O", "4a", 0.2283, 0.2688, 0.8498], ["O", "4a", 0.2356, 1.0003, 0.2863], ["O", "4a", 0.2352, 0.5005, 0.7766]], "relaxed_in": "r²SCAN", "starting_structure": "a measured one from the Crystallography Open Database"}, "values": {"host_band_gap_eV": 3.35, "stable_charges": null, "transition_levels": [{"charges": "+4/+3", "above_valence_band_eV": 2.16, "below_conduction_band_eV": 1.19}, {"charges": "+3/+2", "above_valence_band_eV": null, "below_conduction_band_eV": null}, {"charges": "+2/0", "above_valence_band_eV": null, "below_conduction_band_eV": null}, {"charges": "0/-2", "above_valence_band_eV": 2.6, "below_conduction_band_eV": 0.75}], "formation_energy_with_fermi_level_at_valence_band_top_eV": {"+4": -5.12, "+3": -2.96, "+2": null, "+1": 1.97, "0": 4.23, "-1": 7.45, "-2": 9.43}, "formation_energy_with_fermi_level_in_mid_gap_eV": null, "growth_for_these_energies": {"favours_the_defect": "most", "chemical_potentials_from_elements_at_0_K_eV": {"C": 0.0, "O": -2.43}, "in_equilibrium_with": ["elemental Bi", "elemental C", "solid Bi₂W₂O₉ from the Materials Project"]}, "unpaired_electrons": {"+4": 0, "+3": 1, "+2": 0, "0": 0, "-2": 0}}, "ground_state": {"method": "r²SCAN", "program": "our DFT code", "energy_above_hull_meV_per_atom": 0, "magnetic_order": "none"}, "notes_on_the_results": {"notes": ["Charges from +4 to −2 were calculated, in a supercell of 144 atoms whose images lie 11.0 Å apart. There, at one mean-value k-point, away from Γ, VASP relaxed 23 defect structures with PBEsol, and then, with r²SCAN, the best at each charge that the defect held. A relaxation stops, often at its first step in the second functional, once it is predicted to gain under 4 meV more in the first or 8 meV in the second, and that gain is counted. One that runs out of steps may have up to 50 meV left. The size correction (after Kumagai and Oba) uses a static permittivity of 34 to 49 by axis. Of three sites it is on the one that is lowest at a charge of −2, by 0.18 and 0.46 eV in PBEsol. Its other charges were started only there, and on another site its levels may differ. Of the six sites that O has, only three were calculated.", "Aligned by the mean electrostatic potential, HSE06's valence-band top lies 0.54 eV below r²SCAN's, and its conduction-band bottom 0.33 eV above r²SCAN's, whose gap is 2.48 eV with the supercell's settings. These values leave out spin–orbit coupling, which narrows the ground state's gap by 0.03 eV. Unless it is said below, a deep level stays put while those edges move, so its depth changes by that edge's shift.", "The formation energies and levels are from single points in our DFT code with r²SCAN, at the same k-point, on the structures that VASP relaxed: the perfect cell's and the defect's at charges of +4, +3, +2, +1, 0, −1 and −2. The elements' energies are our DFT code's too, as the chemical potentials are. The structures, the spins, the orbitals that decide which states count and the relaxation that follows a capture are VASP's. So are r²SCAN's own gap and band edges above, and the energy by which the perfect crystal traps a carrier, which therefore compares only roughly with the energies here.", "The level (0/−2) takes more than one electron at once (negative U), and there the charge −1 lies 0.62 eV higher.", "At a charge of −2, it has 2 W at 1.84 to 1.98 Å, where O had 2 W at 1.80 to 2.17 Å. At a charge of 0, it has 1 O at 1.39 Å and 2 W at 1.95 to 2.06 Å, where O had 2 W at 1.80 to 2.17 Å, and lies 0.8 Å off the site. At a charge of +3, with one unpaired electron and 54% of the atoms' spin on three W, it has 2 O at 1.27 to 1.30 Å, where O had 2 W at 1.80 to 2.17 Å (of which 2 W are now 2.05 to 3.07 Å away), and lies 1.5 Å off the site, and one O atom has moved 1.1 Å towards the defect's site. At a charge of +4, it has 2 O at 1.26 to 1.29 Å, where O had 2 W at 1.80 to 2.17 Å (of which 2 W are now 2.07 to 3.07 Å away), and lies 1.5 Å off the site, and one O atom has moved 1.1 Å towards the defect's site.", "The closed shell at a charge of +2 came out unstable beside a stable open one, from whose structure it wasn't started. So a lower form or spin of it may have been missed, and its energy and levels aren't settled. That charge may be the lowest in mid-gap, so the energy there isn't settled.", "These numbers aren't settled, and are only for information. With the Fermi level at the valence-band top, the formation energy came out at −0.17 eV at a charge of +2. Counted from the valence-band top, the runs put the level (+3/0) at 2.40 eV.", "O₂ is taken as no richer than at 1000 K and 1 bar, and all else is at 0 K. With the Fermi level less than 1.28 eV above the valence-band top its energy is below zero, so it would form until it had pushed the Fermi level back.", "Its structure at a charge of +2 isn't described here, and may differ by bonds that are broken or made. No charge more positive than +4 was calculated, though it may reach one, so a level may be missing, and the formation energy too high. Only the nearest neighbours are listed, so longer bonds may be left out. In such a compound of Bi and W, HSE06's gap may be too wide as well as too narrow, and the levels' depths err with it. The edges' error also passes into the formation energies of charged states, and of those with a shallow or localised carrier.", "With two or more holes, this defect may have a lower structure than the search found, since the atoms around it can then bond or move in more ways than were tried. So the values that this is likeliest to change aren't given, and the others are for the structures that were found.", "The remaining notes are on the crystal's structure and ground state.", "Without spin–orbit coupling, a wide gap in r²SCAN of an oxide of Bi is typically within about 10% of the measured edge of absorption."]}, "run_times": {"this_property": ["Our DFT code, r²SCAN single point, 9 runs: from 54 s (36 atoms, 18 k-points) to 2.6 min (144 atoms, 1 k-point, charged cell) on 4 vCPUs (Intel Xeon), summing to 17 min.", "Our DFT code, HSE06 single point with band energies (36 atoms, 18 k-points, bands at 1 k-point): 3.6 min on 16 vCPUs (AMD EPYC).", "Our DFT code, r²SCAN single point with band energies (36 atoms, 36 k-points, bands at 4 k-points): 41 s on 4 vCPUs (AMD EPYC).", "Our DFT code, r²SCAN DFPT Γ-point phonons, permittivity and Born charges with their ground state (36 atoms, 32 k-points, further k-points of its own for the field's response): 10 s on one H100 GPU.", "pydefect, finite-size charge corrections, 29 runs: 2 to 4 s each on 4 vCPUs, summing to 72 s.", "Its runs, timed or not, include those on the perfect crystal, and any on an element, but not those behind its hull of competing phases."]}}